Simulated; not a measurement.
{"formula": "NbMo7", "space_group": "P4/mmm", "property": "surface energy and work function", "of": {"face": "(1 0 1)", "termination": "half a plane of NbMo, with 2 Mo at 0.91 Å beneath it as cut"}, "method": {"name": "r²SCAN on a slab", "program": "dft", "known_error": "In our r²SCAN tests, work functions were 0.2 eV too low on average and up to 0.7 (37 faces of 16 crystals), and five elements' mean surface energies within 21% of measurement; compounds' are untested."}, "notes": ["The surface stress is rough: in our test on one face of a metal, it went from 0.8 to 1.9 N/m with the mesh and the thickness.", "The cut leaves half of one plane on each side, and a face that ends in a whole plane can have very different values.", "The cut breaks 48.9 Mo–Mo (2.73 to 3.20 Å) and 20.1 Nb–Mo (2.75 to 3.17 Å) bonds per nm², for the two new faces together.", "The slab is bare and stoichiometric. A learned potential (PET-OMat) chose its cut and starting positions, from which r²SCAN relaxed it. A reconstruction may have been missed, and no other thickness was tried."], "values": {"surface_energy_J_per_m2": 3.3, "work_function_eV": 3.85, "tensile_surface_stress_averaged_over_directions_N_per_m": 2.4, "outer_atoms_move_out_from_slab_middle_A": {"Nb": -0.23, "Mo": -0.32}}, "structure": {"cell": {"a": 4.479, "c": 6.34}, "sites": [["Nb", "1a", 0, 0, 0], ["Mo", "1b", 0, 0, 0.5], ["Mo", "1c", 0.5, 0.5, 0], ["Mo", "1d", 0.5, 0.5, 0.5], ["Mo", "4i", 0, 0.5, 0.2526]], "relaxed_in": "r²SCAN", "starting_structure": "a calculated one from the Open Quantum Materials Database", "slab": {"atoms": 48, "thickness_A": 11.0, "surface_cell": {"a": 7.76, "b": 8.96, "gamma": 90.0}}}, "ground_state": {"method": "r²SCAN", "program": "dft", "energy_above_hull_meV_per_atom": 0, "magnetic_order": "none"}, "notes_on_the_results": {"notes": ["Another cut of this face gives 3.23 J/m², as the mean of its two sides.", "Another cut of this face gives 3.26 J/m², as the mean of its two sides."]}, "run_times": {"this_property": ["The learned potential PET-OMat, first guess at the structure, which DFT may not use (8 atoms): 8 s on 4 vCPUs (AMD EPYC).", "The learned potential PET-OMat, screening and relaxations of candidate slabs, 3 runs (at most 112 atoms): from 32 s (1 face) to 2.3 min (13 faces) on 16 vCPUs (AMD EPYC), summing to 3.5 min.", "r²SCAN relaxation in a fixed cell, 6 runs (cell with vacuum): from 32 s (16 atoms, 81 k-points, 4 steps) to 3.0 min (48 atoms, 25 k-points, 6 steps) on 16 vCPUs (Intel Xeon), summing to 7.7 min.", "r²SCAN single point, 7 runs: from 42 s (16 atoms, 1,001 k-points) to 4.2 min (48 atoms, 49 k-points, cell with vacuum) on 16 vCPUs (Intel Xeon), summing to 11 min.", "r²SCAN single point, 4 runs: from 31 s (8 atoms, 1,859 k-points) to 66 s (8 atoms, 1,638 k-points) on 4 vCPUs (Intel Xeon), summing to 3.4 min.", "Together these used 6.2 vCPU-hours.", "These runs were for 6 cuts of its faces together."]}}